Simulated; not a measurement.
{"formula": "Y3Ag3Ge2Si", "space_group": "P-62m", "property": "optical response and colour of a metal", "method": {"name": "r²SCAN", "program": "dft", "known_error": "In our tests on 21 metals, its reflectance near 633 nm missed the measured one by 4 percentage points in the median, but by 19 to 28 in copper, TiN and AuAl₂, and in an earlier test by 38 in VN."}, "notes": ["The spectrum is that of independent particles, without local fields or spin–orbit coupling. The free electrons' damping isn't calculated, but taken as 0.1 eV. The transitions between bands are smeared by 0.1 eV, and their lifetimes, which would smooth peaks and dips, are left out.", "A reflectance is a flat surface's at normal incidence, and the colour is that of its mirror reflection in daylight. They and ε are means over polarisations. The film is free-standing and has that mean ε, and the sunlight is AM1.5G. The sphere is far smaller than the wavelength, and a value for a range is a mean over photon energy. The dip is the lowest clear local minimum from 390 to 750 nm, and its place is only rough.", "r²SCAN puts the filled d bands of Ag too high, so any transitions from them begin too low, in a true metal by some tenths of an eV."], "caution": "Some of these results are doubtful; see the notes after them.", "structure": {"cell": {"a": 7.115, "c": 4.186}, "sites": [["Y", "3f", 0.4157, 0, 0], ["Ag", "3g", 0.7559, 0, 0.5], ["Ge", "2d", "1/3", "2/3", 0.5], ["Si", "1a", 0, 0, 0]], "relaxed_in": "r²SCAN", "starting_structure": "a calculated one from the Open Quantum Materials Database"}, "values": {"unscreened_plasma_energy_of_free_electrons_eV": null, "polarisation_of_plasmon_and_onset": "none, as they are those of the mean ε", "lowest_plasmon_eV": null, "interband_onset_eV": null, "reflectance_percent": {"450 nm": 48, "550 nm": 47, "633 nm": 47, "650 nm": 47}, "permittivity_at_633_nm": {"ε1": 9.1, "ε2": 18}, "dip_in_reflectance": {"wavelength_nm": 480, "reflectance_percent": 46}, "interband_ε2": {"0.5 eV": 14, "0.75 eV": 13, "1 eV": 21, "1.25 eV": 24, "1.5 eV": 21, "2 eV": 18, "3 eV": 20, "5 eV": 7.3}, "colour_CIELAB": {"L*": 74, "a*": 0, "b*": -1, "C*": 1}, "sunlight_absorbed_by_an_opaque_piece_percent": 51, "daylight_through_a_10_nm_film_percent": 24, "width_of_hyperbolic_range_eV": 0.0, "absorption_of_a_small_sphere_in_water_um2_per_um3": {"400 to 700 nm": 11, "700 to 1350 nm": 3.9}, "mean_interband_ε2_from_800_to_2500_nm": 19}, "ground_state": {"method": "r²SCAN", "program": "dft", "energy_above_hull_meV_per_atom": 0, "magnetic_order": "none"}, "notes_on_the_results": {"notes": ["In this method it is a semimetal, whose few free carriers depend on how the Fermi level is smeared. Their plasma energy comes out about 1.3 eV (0.9 across c and 1.9 along c), which is too rough to count as a value, and the plasmon gets none either.", "Up to 8 eV, the mean ε₂ of the transitions between bands has local peaks of 24 at 1.2 eV and 20 at 2.9 eV. It is already over 1 at 0.3 eV, the lowest energy that is looked at, so no onset is given.", "At 633 nm, depending on the polarisation, it reflects 48% across c and 44% along c, a contrast of 4 points.", "The absorption of a small sphere of it in water has no strong, clear peak between 0.5 and 5 eV, but rises to 73 μm² per μm³ by 5 eV. The sphere's plasmon needs ε₁ near −3.5 and a small ε₂.", "From 3.02 eV to 3.68 eV, ε₁ is negative for one polarisation and positive for another, and that is the widest of several such stretches. But to count as hyperbolic it has to be larger in size than ε₂ in both, and no such range is 0.05 eV wide. Within that stretch it comes nearest at 3.55 eV, where ε is −1.6 + 11i across c and 1.5 + 11i along c."]}, "run_times": {"this_property": ["r²SCAN single point with independent-particle optics (9 atoms, 396 k-points, 68 empty bands): 36 min on 4 vCPUs (AMD EPYC)."]}}